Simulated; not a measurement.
{"formula": "LiTlThTe3", "space_group": "Cmcm", "property": "orbital make-up of the electronic states", "method": {"name": "r²SCAN+rVV10, with Löwdin's projections of the states", "program": "our DFT code", "known_error": "In our tests on 61 crystals, our DFT code and VASP agreed within 0.05 eV on a centre and 1 point on a share nine times in ten, but another choice of orbitals often changes a share by 10 to 60% of itself, and typically moves a centre by 0.1 eV, or by 0.3 for an early metal's d and 0.7 for a metal's p."}, "notes": ["Our DFT code projects the states on free atoms' orbitals, made orthogonal by Löwdin's method, and our own script averages over energy, so counts and shares are approximate.", "A shell's centre is the mean energy of the middle 80% of its filled states, over all its element's atoms, and its marks are the means around their 10% and 90% points. Its count includes its share of the bonds, so a formally empty shell has one too.", "The shares of the highest filled and the lowest empty state are means over any states that are degenerate with them. Those within 0.3 eV can differ, since a flatter band nearby can outweigh that state.", "In reality the 5f states of Th are much changed by spin–orbit coupling and by correlation, which are left out, so their figures are only a rough guide.", "The rest of the states lies in shells that aren't named, such as most elements' outer s, or in no orbital, as between the atoms. Most metals' empty p shells aren't projected on, so their neighbours' counts and shares take in part of that weight.", "The d shell of Th is wide enough to take in part of the neighbours' states, so its weight in the filled states can be too high.", "The f shell of Th is empty in the free atom, so its count is mixed in from other states, and its weight in the filled states depends much on the projection.", "r²SCAN puts the empty f levels of Th too low, so their share of the lowest empty states can be too high.", "These states are calculated without spin–orbit coupling, which would split Te 5p, Th 5f, Th 6d and Tl 6p.", "The remaining notes are on the crystal's structure and ground state.", "The gap in r²SCAN+rVV10 is typically 20 to 30% too narrow, by our tests."], "values": {"filled_shells": {"Tl 6s": {"electrons_per_atom": 1.9, "centre_eV": -4.55, "lower_mark_eV": -5.3, "upper_mark_eV": -1.1}, "Tl 6p": {"electrons_per_atom": 1.0, "centre_eV": null, "lower_mark_eV": null, "upper_mark_eV": -1.1}, "Th 6d": {"electrons_per_atom": 2.4, "centre_eV": null, "lower_mark_eV": null, "upper_mark_eV": -1.0}, "Th 5f": {"electrons_per_atom": 0.6, "centre_eV": -0.97, "lower_mark_eV": -3.4, "upper_mark_eV": -0.4}, "Te 5s": {"electrons_per_atom": 1.7, "centre_eV": -10.05, "lower_mark_eV": -10.6, "upper_mark_eV": -8.7}, "Te 5p": {"electrons_per_atom": 4.5, "centre_eV": -1.59, "lower_mark_eV": -3.0, "upper_mark_eV": -0.6}}, "shares_within_0.3_eV_of_the_valence_band_top_percent": {"Te 5p": 76, "Th 5f": 10, "Tl 6s": 8, "Th 6d": 2, "Tl 6p": 1, "Te 5s": 1, "the rest": 2}, "shares_within_0.3_eV_of_the_conduction_band_bottom_percent": {"Th 6d": 63, "Th 5f": 11, "Tl 6p": 9, "Te 5p": 7, "Te 5s": 1, "the rest": 8}, "shares_of_the_highest_filled_state_percent": {"Te 5p": 77, "Th 5f": 10, "Tl 6s": 9, "Te 5s": 1, "Th 6d": 1, "the rest": 1}, "shares_of_the_lowest_empty_state_percent": {"Th 6d": 70, "Te 5p": 10, "Te 5s": 3, "Tl 6p": 3, "the rest": 13}}, "structure": {"cell": {"a": 4.54, "b": 14.822, "c": 11.82}, "sites": [["Li", "4c", 0, 0.4643, 0.25], ["Tl", "4c", 0, 0.7477, 0.25], ["Th", "4a", 0, 0, 0], ["Te", "4c", 0, 0.0715, 0.25], ["Te", "8f", 0, 0.3617, 0.0571]], "relaxed_in": "r²SCAN+rVV10", "starting_structure": "a calculated one from the Open Quantum Materials Database"}, "ground_state": {"method": "r²SCAN+rVV10", "program": "our DFT code", "energy_above_hull_meV_per_atom": 15, "magnetic_order": "none"}, "notes_on_the_results": {"notes": ["Part of Tl 6p lies far down, among the s bands, which pull its lower mark down to −10.1 eV, and can pull its centre too, which comes out at −3.32 eV, so neither is given as a value.", "Part of Th 6d lies far down, among the s bands, which pull its lower mark down to −9.1 eV, and can pull its centre too, which comes out at −2.62 eV, so neither is given as a value.", "Energies are from the valence-band top, and states are counted down to −12 eV, or −17 for Tl 6s, Tl 6p, Th 6d, Te 5s and Te 5p. A shell may have gaps between its marks, so its centre is a mean and needn't be a level. Weight in a distant band can pull a mark far out, and the centre too."]}, "run_times": {"this_property": ["Our DFT code, r²SCAN+rVV10 single point with density of states (12 atoms, 108 k-points, 845-point k-mesh for the density of states): 22 s on 16 vCPUs (AMD EPYC)."]}}